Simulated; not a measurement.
{"formula": "Rb2K2HgBi2", "space_group": "R-3m", "property": "effective masses", "method": {"name": "r²SCAN+rVV10 without spin–orbit coupling or phonons, as the bare bands' conductivity masses, averaged over each edge's carriers at 300 K", "program": "The DFT code and BoltzTraP2 26.3.1"}, "notes": ["A carrier's mass is the harmonic mean over directions.", "The distance to the next band is the least at one k-point, among the states within 0.1 eV of the edge.", "Spin–orbit coupling on its heavy atoms can change the masses markedly.", "Coordinates of k are in the reciprocal axes of the conventional cell.", "The remaining notes are on the crystal's structure and ground state.", "The ground state's two gaps alone don't show whether spin–orbit coupling has inverted the bands.", "Without spin–orbit coupling, the gap in r²SCAN+rVV10 of a compound of Pb, Bi or Po can be far wider than the real one, as it is in PbTe and Bi₂Te₃.", "With spin–orbit coupling a gap in r²SCAN+rVV10 is usually too narrow, unless the bands are inverted, so it needn't be nearer the real one than the gap without."], "caution": "Some of these results are doubtful; see the notes after them.", "values": {"electron_mass_mₑ": 0.22, "electron_masses_by_direction_mₑ": {"in the ab plane": 0.27, "along c": 0.17}, "electron_density_of_states_mass_mₑ": 0.22, "effective_density_of_conduction_states_at_300_K_per_cm3": 2.6e+18, "conduction_bottom_at": "Γ", "distance_to_the_next_conduction_band_eV": 1.53, "hole_mass_mₑ": 2.0, "hole_masses_by_direction_mₑ": {"in the ab plane": 1.8, "along c": 2.3}, "hole_density_of_states_mass_mₑ": 5.2, "effective_density_of_valence_states_at_300_K_per_cm3": 3e+20, "valence_top_at": "zone-boundary point k = (0, 0.5, 1)", "distance_to_the_next_valence_band_eV": 0.0}, "structure": {"cell": {"a": 6.185, "c": 30.037}, "sites": [["Rb", "6c", 0, 0, 0.3806], ["K", "6c", 0, 0, 0.2085], ["Hg", "3a", 0, 0, 0], ["Bi", "6c", 0, 0, 0.0914]], "relaxed_in": "r²SCAN+rVV10", "starting_structure": "a calculated one from the Open Quantum Materials Database"}, "ground_state": {"method": "r²SCAN+rVV10", "program": "dft", "energy_above_hull_meV_per_atom": 5, "magnetic_order": "none"}, "notes_on_the_results": {"notes": ["Spin–orbit coupling may invert these bands, which would make these masses false."], "on_the_method": {"known_error": "Spin–orbit coupling takes much of this crystal's gap, so these masses can be far off, which our tests don't cover."}}, "run_times": {"this_property": ["r²SCAN+rVV10 single point with band energies, 2 runs (7 atoms, 64 k-points): 10 s (bands at 28 k-points) and 14 s (bands at 55 k-points) on 4 vCPUs (Intel Xeon).", "r²SCAN+rVV10 single point with band energies, 4 runs (7 atoms, 64 k-points): from 9 s (bands at 189 k-points) to 13 s (bands at 320 k-points) on 16 vCPUs (AMD EPYC), summing to 45 s.", "BoltzTraP2, band interpolation and Boltzmann transport (7 atoms, 4 bands, 412 irreducible k-points): 12 s on 4 vCPUs (Intel Xeon).", "Together these used 14 vCPU-minutes."]}}